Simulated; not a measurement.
{"series": "Capture at the levels of Cu_Al in rhombohedral LaAlO₃", "what_changes": "the charge", "about": "These values are gathered from the members' own records, and the series may have further members that aren't given here. A pair of members is compared in the methods that have both. The methods disagree on it if two put it in opposite orders, each by more than any stated margin, and it's otherwise too close to tell if one is within that margin. Signs are counted likewise. A percentage is null where the mean size is within the margin. Agreement between methods doesn't show that they're right.", "quantities": [{"quantity": "the level above the valence band, in eV", "methods_and_checks": ["DFT, in supercells of 120 to 224 sites, with the screened hybrid HSE06, r²SCAN with 1/ε∞ of exact exchange (DD-r²SCAN), the middle-range hybrid HISS and plain r²SCAN. Each has its own band edges and its own curves, along the line between the two charges' minima. A small v is a vacancy. HSE06's levels passed their lab check, missing 55 measured ones, mostly in Si, Ge and GaN, by 0.13 eV on average (10% of the gap), while HISS's and r²SCAN's failed it. HSE06's differences within a host missed by 0.14 eV, nearly their own mean size, its only three in oxides were about 0.4 eV too shallow, and no gate oxide or silicon nitride was checked."], "members": [{"member": "(+2/+1)", "note": "Its own record has further notes. It's outside the gap in r²SCAN.", "HSE06": 0.15, "DD-r²SCAN": 0.4, "HISS": 0.33, "r²SCAN": -0.01}, {"member": "(+1/0)", "HSE06": 0.18, "DD-r²SCAN": 0.36, "HISS": 0.34, "r²SCAN": 0.08}, {"member": "(0/-1)", "HSE06": 1.93, "DD-r²SCAN": 2.44, "HISS": 2.17, "r²SCAN": 1.75}, {"member": "(-1/-2)", "HSE06": 4.27, "DD-r²SCAN": 5.01, "HISS": 4.91, "r²SCAN": 3.45}], "agreement": {"margin": 0.03, "all methods": {"on_each_member's_sign": {"agree": 3, "disagree": 0}, "on_each_pair's_order": {"agree": 5}}, "DD-r²SCAN against HSE06": {"on_each_member's_sign": {"agree": 4, "disagree": 0}, "on_each_pair's_order": {"agree": 5, "disagree": 0}, "mean_difference": 0.42, "mean_absolute_difference_as_percent_of_the_mean_size": 25.7, "mean_absolute_difference_in_changes_between_members_as_percent_of_their_mean_size": 13.7}, "HISS against HSE06": {"on_each_member's_sign": {"agree": 4, "disagree": 0}, "on_each_pair's_order": {"agree": 5, "disagree": 0}, "mean_difference": 0.305, "mean_absolute_difference_as_percent_of_the_mean_size": 18.7, "mean_absolute_difference_in_changes_between_members_as_percent_of_their_mean_size": 10.6}, "r²SCAN against HSE06": {"on_each_member's_sign": {"agree": 3, "disagree": 0}, "on_each_pair's_order": {"agree": 5, "disagree": 0}, "mean_difference": -0.315, "mean_absolute_difference_as_percent_of_the_mean_size": 19.3, "mean_absolute_difference_in_changes_between_members_as_percent_of_their_mean_size": 15.5}}}, {"quantity": "the mean of the two charges' relaxation energies, in eV", "methods_and_checks": ["DFT, in supercells of 120 to 224 sites, with the screened hybrid HSE06, r²SCAN with 1/ε∞ of exact exchange (DD-r²SCAN), the middle-range hybrid HISS and plain r²SCAN. Each has its own band edges and its own curves, along the line between the two charges' minima. A small v is a vacancy. These missed their lab check: 20 in HSE06, mostly in GaN, were too large by 0.17 eV on average (53% of their mean), as an offset and not a factor, though changes within a host were good to 28%."], "members": [{"member": "(+2/+1)", "note": "Its own record has further notes.", "HSE06": 0.78, "DD-r²SCAN": 0.84, "HISS": 0.93, "r²SCAN": 0.58}, {"member": "(+1/0)", "note": "HSE06's, DD-r²SCAN's, HISS's and r²SCAN's rest on an extended curve.", "HSE06": 0.82, "DD-r²SCAN": 0.81, "HISS": 0.95, "r²SCAN": 0.62}, {"member": "(0/-1)", "HSE06": 1.05, "DD-r²SCAN": 1.12, "HISS": 1.16, "r²SCAN": 0.94}, {"member": "(-1/-2)", "HSE06": 1.19, "DD-r²SCAN": 1.21, "HISS": 1.26}]}, {"quantity": "the classical barrier to capturing an electron, in eV, where the level is in the gap and the curves give one under 2.5", "methods_and_checks": ["DFT, in supercells of 120 to 224 sites, with the screened hybrid HSE06, r²SCAN with 1/ε∞ of exact exchange (DD-r²SCAN), the middle-range hybrid HISS and plain r²SCAN. Each has its own band edges and its own curves, along the line between the two charges' minima. A small v is a vacancy. These missed their lab check: half of 16 in HSE06 were 0.12 to 2.3 eV where the measured activation energy is under 0.09, so a high one doesn't show that the real capture is slow."], "members": [{"member": "(+2/+1)", "note": "Its own record has further notes. HSE06's is over 2.5."}, {"member": "(+1/0)", "note": "HSE06's is over 2.5."}, {"member": "(0/-1)", "note": "HSE06's, DD-r²SCAN's, HISS's and r²SCAN's rest on an extended curve."}, {"member": "(-1/-2)", "HSE06": 0.0, "DD-r²SCAN": 0.0, "HISS": 0.0, "r²SCAN": 0.0}]}, {"quantity": "the classical barrier to capturing a hole, in eV, where the level is in the gap and the curves give one under 2.5", "methods_and_checks": ["DFT, in supercells of 120 to 224 sites, with the screened hybrid HSE06, r²SCAN with 1/ε∞ of exact exchange (DD-r²SCAN), the middle-range hybrid HISS and plain r²SCAN. Each has its own band edges and its own curves, along the line between the two charges' minima. A small v is a vacancy. These missed their lab check: half of 16 in HSE06 were 0.12 to 2.3 eV where the measured activation energy is under 0.09, so a high one doesn't show that the real capture is slow."], "members": [{"member": "(+2/+1)", "note": "Its own record has further notes.", "DD-r²SCAN": 0.05, "HISS": 0.09}, {"member": "(+1/0)", "note": "HSE06's, DD-r²SCAN's and r²SCAN's rest on an extended curve.", "DD-r²SCAN": 0.04, "HISS": 0.09}, {"member": "(0/-1)"}, {"member": "(-1/-2)", "note": "HSE06's and r²SCAN's rest on an extended curve."}]}]}